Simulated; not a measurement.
{"formula": "TiCuP", "space_group": "Pnma", "property": "Bader charges", "method": {"name": "r²SCAN, with Bader's analysis of the density", "program": "our DFT code", "known_error": "In our tests on over 100 crystals, our DFT code's and VASP's mean charges of an element differed by 0.01 e in the median, and by about 0.3 e at most, in perchlorates, where our DFT code's match a calculation with all the electrons."}, "notes": ["A Bader charge is not an oxidation state: in a salt it's usually smaller, and in an alloy it also counts how the atoms share the space.", "Our own script averages the atoms' charges, and gives any maximum of the density on a bond between two like atoms of a non-metal or metalloid to those atoms.", "Electrons between the atoms, as in an electride, count as an atom's unless the density has a maximum there."], "structure": {"cell": {"a": 6.088, "b": 3.526, "c": 7.29}, "sites": [["Ti", "4c", 0.0301, 0.25, 0.163], ["Cu", "4c", 0.1393, 0.25, 0.5626], ["P", "4c", 0.2642, 0.25, 0.8655]], "relaxed_in": "r²SCAN", "starting_structure": "a calculated one from the Alexandria database"}, "values": {"mean_charges_e": {"Ti": 1.35, "Cu": 0.01, "P": -1.35}, "mean_basin_volumes_Å3": {"Ti": 10.2, "Cu": 11.5, "P": 17.5}}, "ground_state": {"method": "r²SCAN", "program": "our DFT code", "energy_above_hull_meV_per_atom": 82, "magnetic_order": "none"}, "run_times": {"this_property": ["Our DFT code, r²SCAN single point with Bader charges (12 atoms, 540 k-points): 65 s on 4 vCPUs (Intel Xeon)."]}}